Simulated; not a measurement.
{"formula": "La2Si2O7", "space_group": "P2_1/c", "property": "barrier to an ion's migration", "of": {"ion": "La", "charge": 3, "mechanism": "vacancy", "path": "the easiest that leads in all three directions"}, "method": {"name": "r²SCAN in a supercell, on paths from nudged elastic bands in the learned potential PET-MAD", "program": "The DFT code, with UPET 0.3.1 and ASE 3.30 for the paths"}, "notes": ["The barrier is the least energy, above the lowest form of one isolated vacancy, at which the hops that were found join into one network in three directions. The energy to make the vacancy, its binding to other defects, and zero-point motion are left out.", "The supercell has 88 atoms and repeats every 10.3 Å, with the crystal's lattice held. The vacancy is made by removing La³⁺, against a uniform background charge, so no polaron goes with it. A real vacancy may take a lower charge than that.", "The potential's own figures and the size corrections come from structures that the learned potential PET-MAD relaxed and DFT didn't. The potential was trained on r²SCAN, and has no notion of charge.", "Each energy has its own size correction, for the strain between the defect and its periodic copies, which the potential finds in a cell of 264 atoms. By a sum over point charges, the charge's interaction with its copies makes the barrier too high by about 1.8 eV divided by the static permittivity, which wasn't calculated.", "An element's sites are numbered in the order in which the structure lists them.", "The search follows a limited number of forms and hops, and can miss a lower path.", "Fixed settings of the search for hops, unless a run says otherwise: BFGS relaxes the defect's forms to 0.015 eV/Å or for 150 steps, whichever comes first. Each hop is first relaxed halfway along, in up to 5 of the roomiest ways past the atoms in between. Only hops that may bear on a barrier, and a few more, get a band, by one of those ways. Another way gets one only if its middle lies below that band's top, so a lower way can be missed. A band starts with 5 to 9 images between its ends, and has springs of 1 eV/Å² and the improved tangent. FIRE moves it to 0.3 eV/Å or for 25 steps, and then, with its top image climbing and looser limits for the others, to 0.04 eV/Å or for 80 steps. A band that passes a resting place is split there. A top image that hasn't settled is then moved on its own, by BFGS. A hop is given up if its ends relax to other places, if over 0.12 eV/Å is left on its top image, or if an atom jumps over 2.2 Å between images. In a larger cell BFGS relaxes each form and saddle to 0.01 eV/Å or for 110 steps, with a saddle kept from moving along its band. Any band still running 120 minutes into the search is stopped, and so is any relaxation at 180 minutes.", "Fixed settings of DFT's correction of a hop: it takes up to 10 quasi-Newton steps, which start from the potential's force constants and move no atom over 0.2 Å. They end once the next is predicted to change the energy by under 0.02 eV, or 0.06 after the last that is allowed, and that change is added. A saddle whose first forces reach 0.15 eV/Å (rms) is also tested by a step off it, if any step is left.", "The remaining notes are on the crystal's structure and ground state.", "The gap in r²SCAN is typically 20 to 30% too narrow, by our tests."], "caution": "Some of these results are doubtful; see the notes after them.", "structure": {"cell": {"a": 5.444, "b": 8.794, "c": 14.23, "beta": 112.09}, "sites": [["La", "4e", 0.0201, 0.189, 0.2673], ["La", "4e", 0.346, 0.1097, 0.5891], ["Si", "4e", 0.2945, 0.7431, 0.028], ["Si", "4e", 0.4113, 0.5094, 0.6795], ["O", "4e", 0.0754, 0.6529, 0.0598], ["O", "4e", 0.2277, 0.7339, 0.9077], ["O", "4e", 0.2462, 0.5856, 0.7417], ["O", "4e", 0.2738, 0.035, 0.7538], ["O", "4e", 0.3345, 0.1683, 0.1734], ["O", "4e", 0.3315, 0.5821, 0.5668], ["O", "4e", 0.4294, 0.1445, 0.4208]], "relaxed_in": "r²SCAN", "starting_structure": "a calculated one from the Materials Project"}, "values": {"barrier_in_all_three_directions_eV": 2.71, "hops_calculated_in_DFT": [{"between": "La2 and La1", "length_Å": 4.0, "saddle_above_the_lowest_form_eV": 2.31}, {"between": "La2 and La2", "length_Å": 4.14, "saddle_above_the_lowest_form_eV": 2.63}, {"between": "La2 and La2", "length_Å": 4.02, "saddle_above_the_lowest_form_eV": 2.65}, {"between": "La2 and La1", "length_Å": 4.26, "saddle_above_the_lowest_form_eV": 2.71}, {"between": "La2 and La1", "length_Å": 4.3, "saddle_above_the_lowest_form_eV": 3.06}, {"between": "La1 and La1", "length_Å": 4.42, "saddle_above_the_lowest_form_eV": 3.2}], "neighbours_of_the_moving_ion": {"at_the_limiting_saddle": "4 O at 2.18 to 2.54 Å, 3 more O at 2.73 to 3.02 Å and 3 Si at 3.12 to 3.51 Å", "nearest_other_atom_there": "La at 3.41 Å", "nearest_O_there_had_they_not_moved": "1.65 to 2.81 Å", "nearest_O_when_it_is_on_its_lattice_site": "8 at 2.43 to 2.83 Å"}, "size_correction_in_the_barrier_eV": -0.01, "by_the_learned_potential_alone": {"barrier_in_all_three_directions_eV": 2.77, "energies_along_the_limiting_hop_without_size_correction_eV": [0.0, 0.23, 1.03, 2.07, 2.6, 2.75, 2.78, 2.46, 1.67, 1.12, 0.86], "limiting_hop_bows_by_Å": 0.9}}, "ground_state": {"method": "r²SCAN", "program": "dft", "energy_above_hull_meV_per_atom": 5, "magnetic_order": "none"}, "notes_on_the_results": {"notes": ["As the potential relaxes it, without DFT, the vacancy is lowest at La2. It is 0.81 eV higher at La1.", "On the potential's vacancy and saddle, r²SCAN found forces of 0.26 eV/Å (rms). Relaxing them in r²SCAN moved atoms by up to 0.10 Å. That took 1 step for the vacancy and 3 steps for the saddle.", "Of 11 candidate hops, the potential has a finished band for 8. With no correction for the cell's size, it has the limiting hop's top at 2.78 eV. The lowest hops that this calculation left to the potential are one from La2 to La1, of 4.01 Å, with its top at 1.99 eV; one from La2 to La1, of 4.20 Å, at 3.28 eV.", "The easiest path, which crosses the crystal along a, takes 2.31 eV, by a calculation that rests partly on structures which only the potential relaxed.", "In the supercell the potential has 2.61 eV for the saddle that limits its own easiest path, and on the same structures, with no atom moved, a second potential, PET-OMat, has 2.53 eV.", "The remaining notes are on the crystal's structure and ground state.", "The crystal lies 5 meV per atom above another structure of this formula, in space group P4_1."]}, "run_times": {"this_property": ["The learned potential PET-MAD, relaxations and nudged elastic bands for a vacancy's hops, then single points of the smaller cell in PET-OMat (87 atoms, at least 8 paths, minima and saddles relaxed again with 263 atoms): 28 min on 16 vCPUs (AMD EPYC).", "The learned potential PET-MAD, finite-difference Hessian to precondition DFT's steps, 7 runs (87 atoms): 77 s to 1.9 min each on 4 vCPUs (AMD EPYC), summing to 11 min.", "r²SCAN single point, 21 runs (87 atoms, 1 k-point, charged cell): 22 to 30 s each on 4 vCPUs (AMD EPYC), summing to 9.3 min.", "Together these used 8.8 vCPU-hours."]}}